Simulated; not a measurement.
{"material": "amorphous SnO₂", "defect": "P in place of Sn", "method": "These results are calculated by density functional theory, in the hybrid HSE06 unless a key names another functional. The film is modelled by 6 periodic cells, with no surface, which were chosen from 8 for a low energy and a wide gap. First the learned potential PET-MAD-S 1.6 quenched them from the melt at about 60 K/ps, with springs to keep hot anions from pairing. r²SCAN then aged each by keeping whichever of over 100 local disturbances lowered it, and r²SCAN+rVV10 relaxed it to zero stress. Plain r²SCAN then relaxed its atoms once more. Each site is a random Sn atom of a cell. The film only relaxes about the defect, and isn't melted or annealed with it, so an impurity that was there during growth may be bonded otherwise. Our plane-wave PAW DFT code relaxed each charge at fixed volume and spin, first in r²SCAN (500 eV) from distorted starts and from the neighbouring charges' structures, and then in HSE06 (450 eV) from the best of those, at the k-point (¼, ¼, ¼), with Γ too for the band edges. Spin–orbit coupling and zero-point motion are left out. Charged cells have Kumagai and Oba's correction, and vertical levels that of Gake et al., both in our own code, with the film's dielectric constants from perturbation theory in r²SCAN, at Γ in one to three of its cells.", "known_error": "In our tests, mostly on vacancies, H and main-group guests in oxides and nitrides, a site's thermodynamic level in HSE06 moved by 0.05 eV in VASP at the same structures (root mean square), by 0.2 in a cell four times as large, and by 0.2 with 60% more starts, which moved a mean of six sites by 0.1. Most hardly moved, and a few by 1 eV or more. Those starts moved HSE06's vertical levels by 0.4 eV, and formation energies in both HSE06 and r²SCAN by 0.2, apart from two sites in Si₃N₄. Where we compared them, HSE06's gaps of such cells lay from about 1.5 eV under measured ones (SiO₂ and AlN) to about 1 over (Nb₂O₅), so whether a level near an edge is in a real film's gap isn't settled.", "check_against_measurements": "In HSE06, eleven vertical levels in amorphous oxides were 0.9 eV from measured absorption, photoemission and detrapping energies (root mean square), which misses our bar of 0.6, though an absorption also has the attraction that these leave out. The error in a change was 1.2 eV, against 2.1 for predicting none. HSE06's thermodynamic levels in two silicate glasses failed against redox potentials in melts: under 80% of pairs were in order, and changes were worse than predicting none. A melt compensates each charge and these cells don't, and the errors follow the defect's charge, by about 1 eV for each unit.", "definitions": "A level is the Fermi level at which two relaxed charges are equal in energy, whatever barrier lies between them. A vertical level keeps the atoms of its first charge, and has no attraction between electron and hole. Each method's edges are its own highest filled and lowest empty levels of the same cell with nothing added. They can be tail states, and they and the film's own traps can lie on the miscoordinated atoms that a fast quench leaves. U is the level at which a charge gains an electron less that at which it loses one. It is given only at sites where every carrier is on or beside the defect, and the spin on the P changes in both steps with no bond between anions made or broken, so its mean needn't be the difference of the mean levels. A carrier counts as spread if under about half of it lies in a sphere of 15 atoms' volume. So small a cell can't hold a shallow, hydrogen-like state. A state with no unpaired electron is spin-restricted. Each method has its own state of each charge, which is the lowest that it found, except that one with a spread carrier has to be 0.7 eV lower to count, and one with a carrier trapped elsewhere 0.5 eV. Charges that weren't tried can be lower, as the film itself can trap further carriers. A bond is any contact within 0.45 Å of the covalent radii's sum that no third atom bridges at over 80°. Formation energies have the Fermi level at the method's own valence edge, and exchange atoms with black P and grey Sn. They leave out what the glass itself gained, where undoing the defect shows a gain. If the P held all the change, its formal valence would be the charge plus 4. An atom's spin or share is that in its Voronoi cell.", "charges_tried": ["+1", "0", "−1"], "site": "5 of 6", "place_angstrom": [0.31, 9.62, 1.94], "bonds_of_the_Sn_that_was_there_in_r2scan": "O at 2.03, O at 2.04, O at 2.05, O at 2.07, O at 2.12, O at 2.24 Å", "the_host_cells_atoms_by_number_of_bonds_in_r2scan": {"O": {"2": 4, "3": 64, "4": 2}, "Sn": {"5": 5, "6": 27, "7": 3}}, "structure_before_relaxing_made_from_the_r2scan_host": {"lattice_angstrom": [[10.999, 0.039, -0.393], [0.041, 11.011, -0.173], [-0.396, -0.174, 11.246]], "positions_angstrom": {"O1": [5.16, 1.58, 5.37], "O2": [10.56, 9.31, 7.0], "O3": [10.29, 1.19, 9.83], "O4": [6.79, 6.01, 6.12], "O5": [5.64, 6.59, 3.9], "O6": [10.06, 11.08, 2.39], "O7": [3.19, 2.37, 7.11], "O8": [4.18, -0.29, 0.01], "O9": [5.4, 4.5, 10.66], "O10": [1.7, 9.64, 9.45], "O11": [12.05, 3.11, 1.48], "O12": [3.47, 4.23, 0.75], "O13": [0.71, -0.47, 5.61], "O14": [5.01, 7.01, 1.04], "O15": [10.18, 3.04, 3.73], "O16": [3.31, -0.36, 6.26], "O17": [2.47, 1.65, 10.65], "O18": [0.28, 3.88, 10.77], "O19": [10.92, 8.22, 2.92], "O20": [6.05, 0.03, 3.62], "O21": [4.63, 1.61, 9.23], "O22": [2.58, 7.55, 3.49], "O23": [3.5, 5.84, 5.89], "O24": [7.61, 5.75, 9.21], "O25": [5.0, 4.12, 6.96], "O26": [7.13, 2.93, 7.79], "O27": [7.72, 1.89, 2.9], "O28": [1.8, 4.01, 5.3], "O29": [8.83, 4.14, 5.63], "O30": [1.65, 6.18, 11.36], "O31": [4.66, 9.42, 1.79], "O32": [8.1, 6.83, 0.45], "O33": [9.49, 3.71, 8.27], "O34": [7.95, 8.96, 8.23], "O35": [3.22, 4.44, 9.3], "O36": [4.24, 3.69, 3.84], "O37": [2.08, 5.08, 2.97], "O38": [7.77, 4.01, 1.56], "O39": [9.13, 8.02, 5.48], "O40": [1.6, 7.79, 5.93], "O41": [6.19, 11.22, 7.11], "O42": [0.93, 4.31, 7.7], "O43": [1.56, 1.57, 4.4], "O44": [6.83, 9.16, 5.61], "O45": [9.15, 0.39, 7.73], "O46": [7.7, 10.98, 0.9], "O47": [7.83, 8.57, 2.98], "O48": [0.97, 6.83, 8.59], "O49": [8.4, 6.04, 3.49], "O50": [4.33, 9.01, 4.5], "O51": [-0.01, 5.86, 5.43], "O52": [10.19, 6.53, 10.22], "O53": [1.21, 0.37, 1.1], "O54": [1.89, 8.91, 0.87], "O55": [4.59, 9.71, 8.84], "O56": [9.59, 6.15, 7.47], "O57": [-0.06, 1.91, 6.45], "O58": [7.27, 0.79, 9.9], "O59": [8.19, 2.99, 10.65], "O60": [1.47, 0.69, 8.34], "O61": [5.68, 2.21, 1.03], "O62": [6.97, 8.93, -0.85], "O63": [1.99, 10.18, 3.09], "O64": [9.65, 8.79, 0.7], "O65": [3.67, 1.5, 2.64], "O66": [10.3, 5.55, 1.67], "O67": [3.43, 7.5, 10.03], "O68": [6.59, 3.73, 4.27], "O69": [8.82, 11.02, 4.71], "O70": [10.29, 9.07, 9.7], "Sn71": [8.4, 3.98, 3.48], "Sn72": [6.51, 10.19, 8.89], "Sn73": [2.29, 9.3, 4.84], "Sn74": [1.85, 6.11, 4.68], "Sn75": [5.34, 10.54, 5.31], "Sn76": [7.97, 4.87, 7.37], "Sn77": [5.09, 8.84, -0.18], "Sn78": [-0.17, 5.15, 9.22], "Sn79": [7.42, 7.38, 4.67], "Sn80": [8.59, 1.99, 8.88], "Sn81": [2.4, 3.07, 3.42], "Sn82": [10.82, 3.91, 5.6], "Sn83": [-0.12, -0.47, 9.06], "Sn84": [3.07, -0.22, 1.71], "Sn85": [10.83, 7.4, 6.47], "Sn86": [3.59, 5.68, 10.91], "Sn87": [5.25, 4.98, 5.13], "Sn88": [5.58, 2.09, 3.35], "Sn89": [7.99, 10.62, 2.82], "Sn90": [7.33, 4.84, 11.03], "Sn91": [1.1, 7.9, 10.33], "Sn92": [2.93, 4.38, 7.31], "Sn93": [3.11, 0.05, 9.41], "Sn94": [8.58, 7.84, 10.12], "Sn95": [8.66, 9.8, 6.38], "Sn96": [4.52, 3.03, -0.44], "Sn97": [9.34, 7.26, 2.1], "Sn98": [-0.47, 0.97, 4.65], "Sn99": [4.43, 7.76, 2.85], "Sn100": [1.85, 1.08, 6.4], "Sn101": [1.06, 2.13, 0.14], "Sn102": [5.31, 2.14, 7.32], "Sn103": [7.63, 1.91, 0.76], "Sn104": [12.01, 5.13, 0.87], "P105": [0.31, 9.62, 1.94]}}, "gap_in_hse06_ev": 2.3, "gap_in_r2scan_ev": 1.23, "levels": [{"charges": "+1/0", "above_valence_edge_in_hse06_ev": null, "below_conduction_edge_in_hse06_ev": null, "notes_on_hse06": ["Here there is no value, as a carrier is spread over the cell at charge 0."]}, {"charges": "0/−1", "above_valence_edge_in_hse06_ev": null, "below_conduction_edge_in_hse06_ev": null, "notes_on_hse06": ["Here there is no value, as a carrier is spread over the cell at charge 0 and −1."]}], "states_in_hse06": [{"charge": "+1", "unpaired_electrons": 0, "lowest_of_the_charges_tried_at_fermi_levels": "throughout the gap", "formation_energy_in_r2scan_ev": -3.12, "correction_included_in_hse06_ev": -0.03, "bonds_of_the_added_P": "O at 1.51, O at 1.51, O at 1.55, O at 1.57 Å", "unpaired_electrons_tried_in_either_method": [0], "starts": {"HSE06": 1, "r²SCAN": 7}, "largest_force_ev_per_angstrom": 0.028, "relaxed_positions_of_atoms_that_moved_over_0.15_angstrom": {"O3": [10.33, 1.11, 10.03], "O5": [5.65, 6.72, 4.02], "O6": [9.65, 11.58, 2.26], "O8": [4.47, -0.45, -0.42], "O9": [5.29, 4.55, 10.57], "O10": [1.56, 9.61, 9.71], "O12": [3.52, 4.03, 0.69], "O15": [10.02, 3.16, 3.7], "O16": [3.28, -0.27, 6.09], "O17": [2.48, 1.57, 10.34], "O18": [0.39, 3.78, 10.83], "O19": [11.2, 7.13, 2.23], "O20": [6.36, 0.26, 3.77], "O21": [4.72, 1.57, 9.07], "O22": [2.72, 7.58, 3.55], "O24": [7.46, 5.7, 9.15], "O27": [7.37, 2.45, 2.32], "O29": [8.91, 4.22, 5.84], "O30": [1.59, 6.11, 11.55], "O31": [4.57, 9.5, 1.63], "O32": [8.23, 7.03, 0.07], "O33": [9.42, 3.73, 8.56], "O34": [7.87, 8.91, 8.06], "O36": [4.31, 3.87, 3.9], "O38": [7.33, 5.18, 1.71], "O41": [6.37, 11.26, 7.01], "O46": [7.28, 10.68, 1.03], "O47": [7.7, 8.41, 2.93], "O49": [8.66, 6.08, 3.7], "O50": [4.28, 9.34, 4.22], "O52": [10.25, 6.34, 10.26], "O53": [1.99, 0.52, 1.25], "O54": [1.28, 8.74, 0.98], "O55": [4.45, 9.76, 8.18], "O56": [9.47, 6.36, 7.72], "O57": [-0.09, 1.93, 6.28], "O58": [7.29, 0.56, 9.87], "O59": [7.82, 2.89, 10.81], "O60": [1.38, 0.44, 8.21], "O61": [5.34, 1.83, 0.58], "O62": [6.74, 8.78, -1.17], "O63": [0.87, 9.5, 3.24], "O64": [9.85, 8.89, 1.47], "O65": [3.98, 1.62, 2.88], "O66": [9.81, 5.09, 1.42], "O67": [3.28, 7.43, 10.16], "O68": [6.77, 3.85, 4.39], "O69": [8.96, 10.89, 4.66], "O70": [10.11, 8.85, 9.69], "Sn71": [8.37, 4.13, 3.09], "Sn72": [6.34, 10.07, 8.71], "Sn77": [5.09, 8.67, -0.17], "Sn78": [-0.07, 5.0, 9.27], "Sn80": [8.59, 1.95, 9.03], "Sn83": [-0.2, -0.55, 9.2], "Sn84": [3.92, 0.4, 1.31], "Sn86": [3.48, 5.6, 11.05], "Sn88": [5.75, 2.28, 3.6], "Sn89": [8.11, 10.41, 2.8], "Sn91": [0.98, 7.77, 10.4], "Sn93": [3.03, -0.12, 9.19], "Sn94": [8.61, 7.47, 9.47], "Sn96": [4.42, 3.06, -0.81], "Sn97": [8.99, 6.99, 1.91], "Sn98": [-0.44, 0.99, 4.45], "Sn99": [4.53, 7.89, 2.86], "Sn101": [1.24, 2.05, 0.23], "Sn103": [7.31, 1.48, 0.52], "Sn104": [11.74, 5.11, 0.95], "P105": [0.35, 8.58, 2.16]}}, {"charge": "0", "unpaired_electrons": 1, "carriers": "some spread over the cell", "bonds_of_the_added_P": "O at 1.51, O at 1.51, O at 1.54, O at 1.57 Å", "atoms_with_most_spin": [{"atom": "Sn94", "spin": 0.04, "from_the_added_atom_angstrom": 4.4, "bonds": "O at 2.06, O at 2.11, O at 2.13, O at 2.16, O at 2.16, O at 2.29 Å"}], "unpaired_electrons_tried_in_either_method": [1], "starts": {"HSE06": 2, "r²SCAN": 16}, "largest_force_ev_per_angstrom": 0.016, "relaxed_positions_of_atoms_that_moved_over_0.15_angstrom": {"O3": [10.33, 1.09, 10.05], "O5": [5.66, 6.73, 4.03], "O6": [9.65, 11.57, 2.25], "O8": [4.51, -0.47, -0.43], "O10": [1.59, 9.6, 9.71], "O12": [3.52, 4.02, 0.69], "O15": [10.02, 3.15, 3.7], "O16": [3.27, -0.28, 6.12], "O17": [2.5, 1.55, 10.36], "O18": [0.39, 3.76, 10.82], "O19": [11.22, 7.17, 2.3], "O20": [6.34, 0.24, 3.78], "O21": [4.71, 1.55, 9.06], "O24": [7.47, 5.7, 9.18], "O27": [7.38, 2.38, 2.37], "O29": [8.91, 4.22, 5.84], "O30": [1.6, 6.1, 11.54], "O31": [4.59, 9.49, 1.63], "O32": [8.22, 7.01, 0.12], "O33": [9.43, 3.73, 8.55], "O34": [7.89, 8.92, 8.05], "O36": [4.31, 3.87, 3.9], "O38": [7.29, 5.07, 1.72], "O41": [6.38, 11.27, 7.0], "O46": [7.27, 10.66, 1.03], "O47": [7.76, 8.42, 2.94], "O49": [8.65, 6.07, 3.69], "O50": [4.26, 9.35, 4.23], "O52": [10.25, 6.34, 10.28], "O53": [1.99, 0.49, 1.25], "O54": [1.35, 8.71, 1.0], "O55": [4.47, 9.73, 8.16], "O56": [9.48, 6.35, 7.73], "O57": [-0.08, 1.93, 6.28], "O58": [7.29, 0.55, 9.88], "O59": [7.84, 2.88, 10.82], "O60": [1.4, 0.45, 8.23], "O61": [5.36, 1.82, 0.58], "O62": [6.79, 8.75, -1.18], "O63": [0.9, 9.55, 3.22], "O64": [9.9, 8.9, 1.41], "O65": [3.97, 1.62, 2.86], "O66": [9.83, 5.11, 1.44], "O67": [3.31, 7.43, 10.17], "O68": [6.76, 3.83, 4.41], "O69": [8.96, 10.91, 4.67], "O70": [10.13, 8.85, 9.7], "Sn71": [8.36, 4.11, 3.12], "Sn72": [6.35, 10.07, 8.7], "Sn77": [5.14, 8.65, -0.17], "Sn78": [-0.07, 5.0, 9.27], "Sn80": [8.6, 1.95, 9.04], "Sn83": [-0.19, -0.56, 9.21], "Sn84": [3.93, 0.39, 1.3], "Sn86": [3.5, 5.59, 11.05], "Sn88": [5.74, 2.27, 3.6], "Sn89": [8.1, 10.43, 2.81], "Sn91": [0.99, 7.76, 10.4], "Sn93": [3.05, -0.14, 9.18], "Sn94": [8.59, 7.49, 9.51], "Sn96": [4.44, 3.05, -0.8], "Sn97": [9.05, 7.01, 1.94], "Sn98": [-0.43, 0.98, 4.45], "Sn99": [4.53, 7.89, 2.87], "Sn101": [1.25, 2.02, 0.23], "Sn103": [7.33, 1.46, 0.53], "Sn104": [11.75, 5.08, 0.94], "P105": [0.38, 8.6, 2.16]}}, {"charge": "−1", "unpaired_electrons": 0, "carriers": "some spread over the cell", "bonds_of_the_added_P": "O at 1.51, O at 1.52, O at 1.54, O at 1.58 Å", "unpaired_electrons_tried_in_either_method": [0, 2], "starts": {"HSE06": 1, "r²SCAN": 30}, "largest_force_ev_per_angstrom": 0.015, "relaxed_positions_of_atoms_that_moved_over_0.15_angstrom": {"O3": [10.33, 1.07, 10.05], "O5": [5.66, 6.74, 4.02], "O6": [9.67, 11.54, 2.24], "O8": [4.54, -0.49, -0.45], "O9": [5.3, 4.53, 10.53], "O10": [1.61, 9.59, 9.69], "O12": [3.52, 4.01, 0.69], "O15": [10.03, 3.14, 3.69], "O16": [3.26, -0.28, 6.13], "O17": [2.52, 1.52, 10.38], "O18": [0.39, 3.73, 10.79], "O19": [11.22, 7.22, 2.38], "O20": [6.31, 0.22, 3.78], "O21": [4.69, 1.54, 9.04], "O27": [7.41, 2.3, 2.41], "O29": [8.9, 4.22, 5.81], "O30": [1.6, 6.07, 11.5], "O31": [4.6, 9.48, 1.61], "O32": [8.2, 6.99, 0.17], "O33": [9.44, 3.72, 8.52], "O34": [7.91, 8.93, 8.03], "O36": [4.3, 3.87, 3.89], "O38": [7.23, 4.91, 1.72], "O41": [6.39, 11.28, 6.99], "O46": [7.28, 10.64, 1.02], "O49": [8.61, 6.06, 3.65], "O50": [4.24, 9.35, 4.22], "O52": [10.25, 6.33, 10.28], "O53": [1.99, 0.46, 1.24], "O54": [1.42, 8.66, 1.01], "O55": [4.5, 9.71, 8.14], "O56": [9.5, 6.33, 7.72], "O57": [-0.09, 1.94, 6.28], "O58": [7.29, 0.54, 9.87], "O59": [7.87, 2.87, 10.82], "O60": [1.41, 0.46, 8.23], "O61": [5.38, 1.82, 0.57], "O62": [6.83, 8.73, -1.2], "O63": [0.93, 9.61, 3.19], "O64": [9.96, 8.91, 1.34], "O65": [3.96, 1.63, 2.84], "O66": [9.85, 5.13, 1.45], "O67": [3.32, 7.42, 10.17], "O68": [6.75, 3.82, 4.42], "O69": [8.95, 10.94, 4.67], "O70": [10.16, 8.84, 9.7], "Sn71": [8.35, 4.09, 3.13], "Sn72": [6.37, 10.07, 8.69], "Sn77": [5.17, 8.63, -0.17], "Sn78": [-0.08, 5.0, 9.26], "Sn80": [8.61, 1.95, 9.03], "Sn83": [-0.18, -0.56, 9.21], "Sn84": [3.94, 0.38, 1.28], "Sn86": [3.51, 5.58, 11.04], "Sn88": [5.72, 2.26, 3.59], "Sn89": [8.08, 10.46, 2.82], "Sn91": [1.01, 7.76, 10.39], "Sn93": [3.08, -0.16, 9.16], "Sn94": [8.57, 7.5, 9.54], "Sn96": [4.44, 3.04, -0.81], "Sn97": [9.11, 7.05, 1.95], "Sn98": [-0.43, 0.98, 4.44], "Sn99": [4.52, 7.89, 2.86], "Sn101": [1.26, 1.99, 0.22], "Sn103": [7.35, 1.45, 0.54], "Sn104": [11.75, 5.05, 0.9], "P105": [0.42, 8.62, 2.15]}}]}